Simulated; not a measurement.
{"formula": "YZnAsS", "space_group": "R-3m", "property": "elastic stiffness", "method": {"name": "r²SCAN, from the stresses under strains of about 1% with the atoms relaxed, at 0 K", "program": "dft", "known_error": "In our tests of r²SCAN on semiconductors and insulators without moments, the bulk modulus was typically 6% from the measured one (167 crystals), and the shear modulus 4%, mostly too high (57)."}, "notes": ["The constants are the independent ones, in Voigt's notation, with x along a and y in the plane of a and b.", "The first three moduli are a polycrystal's, as Hill's means of Reuss's and Voigt's bounds, and they give the sound speeds and the Debye temperature. The hydrostatic bulk modulus is a single crystal's, in the limit of zero pressure. The minimum conductivity is Cahill's estimate of what vibrations alone would carry in the same solid fully disordered, at high temperature, and isn't the crystal's.", "An elastically stable crystal can still have unstable vibrations."], "structure": {"cell": {"a": 4.253, "c": 33.678}, "sites": [["Y", "6c", 0, 0, 0.1078], ["Zn", "6c", 0, 0, 0.3061], ["As", "6c", 0, 0, 0.3825], ["S", "6c", 0, 0, 0.1978]], "relaxed_in": "r²SCAN", "starting_structure": "a calculated one from the Alexandria database"}, "values": {"bulk_modulus_GPa": 69.7, "shear_modulus_GPa": 25.2, "young_modulus_GPa": 67.4, "poisson_ratio": 0.34, "elastically_stable": true, "elastic_constants_GPa": {"C11": 110, "C12": 55.0, "C13": 57.2, "C33": 77.7, "C44": 31.8, "C14": -8.3}, "density_g_per_cm3": 4.93, "hydrostatic_bulk_modulus_GPa": 68.5, "bulk_modulus_bounds_GPa": [68.5, 70.8], "shear_modulus_bounds_GPa": [23.4, 26.9], "universal_anisotropy_index": 0.78, "bulk_over_shear_modulus": 2.77, "young_moduli_along_x_y_z_GPa": [62.8, 62.8, 38.2], "linear_compressibilities_along_x_y_z_per_TPa": [3.25, 3.25, 8.09], "longitudinal_sound_speed_km_per_s": 4.57, "transverse_sound_speed_km_per_s": 2.26, "mean_sound_speed_km_per_s": 2.54, "debye_temperature_K": 269, "minimum_lattice_thermal_conductivity_W_per_m_K": 0.64}, "ground_state": {"method": "r²SCAN", "program": "dft", "energy_above_hull_meV_per_atom": 72, "magnetic_order": "none"}, "notes_on_the_results": {"notes": ["The remaining notes are on the crystal's structure and ground state.", "At its size, the gap in r²SCAN is typically 20 to 40% too narrow, by our tests, and can be under half the real one."]}, "run_times": {"this_property": ["r²SCAN relaxation in a fixed cell for the elastic constants, 5 runs (8 atoms, 392 k-points): from 10 s (2 steps) to 20 s (5 steps) on 16 vCPUs (AMD EPYC), summing to 86 s."]}}